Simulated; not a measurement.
{"formula": "ZrPd12Bi3", "space_group": "P4/mmm", "property": "relaxed structure and formation energy", "method": {"name": "r²SCAN", "program": "dft", "known_error": "On alloys and other crystals with few anions or none in our tests, it missed measured formation enthalpies by 0.05 eV per atom and volumes by 1.5% on average. Its competing phases and elements may have used any of our builds. Put on one zero, their energies agreed within 0.13 meV per atom in nine of ten, but about one magnetic run in fifty ended in another state."}, "notes": ["A learned potential took the relaxation's first steps, and DFT finished it. No distortion of lower symmetry was looked for, except any that an order of spins or orbitals brings, so the crystal may be unstable against one.", "The values with spin–orbit coupling rest on a further run, with no atom moved. All the others leave it out. In our tests on four compounds of Pb, formation energies lay 0.12 eV per atom below measured enthalpies on average without the coupling, and 0.03 below with it.", "The hull is built from a list of measured and predicted phases of these elements, in the same method. Most of those were relaxed by a learned potential and then loosely by DFT, which in a few left the potential's cell as it was.", "In our tests the cohesive energies of 22 transition metals missed by 0.4 eV per atom on average, and a compound carries its elements' errors in proportion.", "Without spin–orbit coupling, which lowers free atoms of Tl, Pb, Bi and Po, the cohesive energy is too high.", "The states at the Fermi level are averaged over about 0.1 eV.", "A label such as Pd1 counts that element's sites, in the structure's order.", "The formation energy is relative to ω-Zr (lower in r²SCAN than its usual form), fcc Pd (ferromagnetic in r²SCAN, unlike the real metal; the moments lower that metal by about 10 meV per Pd atom) and rhombohedral Bi.", "Our list of phases has no other structure of this formula, so none was compared."], "values": {"formation_energy_eV_per_atom": -0.369, "energy_above_hull_meV_per_atom": 25, "cohesive_energy_eV_per_atom": 4.23, "band_gap_eV": 0.0, "states_at_fermi_level_per_eV_per_atom": 0.71, "unenhanced_sommerfeld_coefficient_mJ_per_K2_per_mol_of_atoms": 1.67, "density_g_per_cm3": 12.22, "volume_Å3_per_atom": 16.95, "magnetic_order": "none", "formation_energy_with_spin_orbit_eV_per_atom": -0.333, "band_gap_with_spin_orbit_eV": 0.0, "states_at_fermi_level_with_spin_orbit_per_eV_per_atom": 0.65, "dimensions_of_bonding": 3, "is_polar": false, "nearest_neighbours_Å": {"Pd–Pd": 2.8, "Zr–Pd": 2.8, "Pd–Bi": 2.88}, "neighbours": {"Zr": "12 Pd (8 at 2.80 and 4 at 2.88 Å) [cuboctahedron]", "Pd1": "8 Pd at 2.80 Å and 4 Zr at 2.88 Å [cuboctahedron]", "Pd2, Pd3 and Pd5": "4 Bi at 2.88 to 2.91 Å and 8 Pd at 2.88 to 2.92 Å [cuboctahedron]", "Pd4": "2 Zr at 2.80 Å, 8 Pd (2 at 2.80, 4 at 2.88 and 2 at 2.92 Å) and 2 Bi at 2.96 Å [cuboctahedron]", "Bi1 and Bi2": "12 Pd at 2.88 to 2.96 Å [cuboctahedron]"}, "lowest_mixture_of_other_formulas": [{"formula": "Pd5Bi2", "space_group": "C2/m", "share_of_atoms": 0.656, "formation_energy_eV_per_atom": -0.256, "structure_is_from": "the Materials Project"}, {"formula": "ZrPd5", "space_group": "Cmmm", "share_of_atoms": 0.281, "formation_energy_eV_per_atom": -0.617, "structure_is_by_analogy": true}, {"formula": "ZrPd3", "space_group": "P6_3/mmc", "share_of_atoms": 0.062, "formation_energy_eV_per_atom": -0.847, "structure_is_from": "the Materials Project"}], "energy_above_that_mixture_meV_per_atom": 25}, "structure": {"cell": {"a": 4.068, "c": 16.387}, "sites": [["Zr", "1a", 0, 0, 0], ["Pd", "1c", 0.5, 0.5, 0], ["Pd", "1d", 0.5, 0.5, 0.5], ["Pd", "2h", 0.5, 0.5, 0.2454], ["Pd", "4i", 0, 0.5, 0.1175], ["Pd", "4i", 0, 0.5, 0.3728], ["Bi", "1b", 0, 0, 0.5], ["Bi", "2g", 0, 0, 0.2486]], "relaxed_in": "r²SCAN", "before_relaxation": {"source": "a calculated one from the Alexandria database", "space_group": "P4/mmm", "cell": {"a": 4.107, "c": 16.521}, "sites": [["Zr", "1a", 0, 0, 0], ["Pd", "1c", 0.5, 0.5, 0], ["Pd", "1d", 0.5, 0.5, 0.5], ["Pd", "2h", 0.5, 0.5, 0.2459], ["Pd", "4i", 0, 0.5, 0.1176], ["Pd", "4i", 0, 0.5, 0.373], ["Bi", "1b", 0, 0, 0.5], ["Bi", "2g", 0, 0, 0.2482]]}}, "notes_on_the_results": {"notes": ["No lower state came from starting with parallel or opposed spins."]}, "run_times": {"relaxation_and_ground_state": ["The learned potential PET-MAD, first guess at the structure, which DFT may not use (16 atoms): 10 s on 4 vCPUs (AMD EPYC).", "r²SCAN single point, 9 runs (16 atoms): from 10 s (144 k-points, light settings) to 54 s (144 k-points, spin-polarised, light settings) on 4 vCPUs, summing to 5.2 min.", "r²SCAN single point, 3 runs: from 10 s (16 atoms, 144 k-points, spin-polarised, light settings) to 24 s (32 atoms, 72 k-points, spin-polarised, light settings) on 16 vCPUs (AMD EPYC), summing to 58 s.", "r²SCAN relaxation (16 atoms, 243 k-points, 5 steps): 25 s on 16 vCPUs (Intel Xeon).", "r²SCAN single point with band energies (16 atoms, 196 k-points, bands at 103 k-points): 44 s on 16 vCPUs (Intel Xeon).", "r²SCAN single point with density of states (16 atoms, 98 k-points, 784-point k-mesh for the density of states): 10 s on 16 vCPUs (AMD EPYC).", "r²SCAN+SOC single point with density of states (16 atoms, 98 k-points, 784-point k-mesh for the density of states): 72 s on 16 vCPUs (Intel Xeon).", "Together these used 77 vCPU-minutes."]}}